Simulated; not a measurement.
{"formula": "BaIrF6", "space_group": "R-3", "property": "refractive index and optical absorption", "method": {"name": "r²SCAN by independent particles, moved to HSE06's gap, without excitons, local fields, phonons or spin–orbit coupling", "program": "dft", "known_error": "We have no test on magnets, and in our tests on 54 other crystals with direct gaps over 1.2 eV, it missed the refractive index measured below the gap by 3% on average."}, "notes": ["Spin–orbit coupling, which is left out, may change the gap and this spectrum.", "The onsets share the error of HSE06's gap. In our one test on a magnet of a 4d or 5d metal HSE06's gap was about 2 eV wider than the measured one, and in 44 magnetic insulators of 3d metals it missed by 0.7 eV on average.", "Coordinates of k are in the reciprocal axes of the conventional cell.", "The remaining notes are on the crystal's structure and ground state.", "A crystal with this formula and space group has been made, but this one began from another, predicted structure, and needn't have the same arrangement of atoms.", "With spin–orbit coupling a gap in r²SCAN is usually too narrow, so it needn't be nearer the real one than the gap without.", "The magnetic orders were compared without spin–orbit coupling, which is strong on Ir, and can change which is lowest.", "r²SCAN can choose the wrong magnetic order, or give one to a crystal that really has none."], "caution": "Some of these results are doubtful; see the notes after them.", "structure": {"cell": {"a": 5.422, "c": 15.48}, "sites": [["Ba", "3a", 0, 0, 0], ["Ir", "3b", 0, 0, 0.5], ["F", "18f", 0.0168, 0.4225, 0.0917]], "relaxed_in": "r²SCAN", "starting_structure": "a calculated one from the Alexandria database"}, "values": {"refractive_index_at_long_wavelengths": 1.61, "electronic_permittivity": 2.59, "refractive_index_at_589_nm": 1.76, "refractive_index_at_589_nm_by_polarisation": {"across c": 1.72, "along c": 1.82}, "birefringence_at_long_wavelengths": 0.019, "birefringence_at_589_nm": 0.1, "abbe_number": null, "onset_of_direct_absorption_at_1_per_μm_eV": 2.19, "onset_above_band_gap_eV": 0.14, "onset_of_direct_absorption_at_10_per_μm_eV": 2.22, "direct_absorption_at_589_nm_per_μm": 0, "efficiency_of_an_ideal_solar_cell_0.5_μm_thick_by_direct_absorption_percent": 3.9}, "ground_state": {"method": "r²SCAN", "program": "dft", "energy_above_hull_meV_per_atom": 68, "magnetic_order": "ferromagnetic", "kind_of_order_is_decided_in_this_method": false}, "notes_on_the_results": {"notes": ["Every transition is moved up by 1.60 eV, which makes the least direct gap 2.19 eV, as in HSE06. The band gap in HSE06 is 2.06 eV, and without phonons nothing is absorbed between the two.", "The transition across r²SCAN's least direct gap, at the zone-boundary point k = (0.5, 0, 0.5), is forbidden or nearly so: its Kane energy 2|p|²/m is under 0.01 eV. No transition at that point up to 3.0 eV higher has a mean Kane energy of 1 eV. But absorption is strong just above that gap, so the transition across the least direct gap doesn't describe the edge.", "Up to 9 eV, the mean ε₂, smoothed by 0.1 eV, has peaks of 1.6 at 6.0 eV and 0.18 at 7.2 eV.", "The mean index doesn't rise from 656 nm to 486, where it is 1.67 and 1.55, so it has no Abbe number.", "Sunlight (AM1.5G) offers 13.4 mA/cm² above the band gap of 2.06 eV, of which a film 500 nm thick on a mirror, with no reflection at its front, absorbs 2.5 by direct transitions. With only the radiative loss of a perfect absorber with that gap, a film's efficiency would be 3.9%. That is as uncertain as the absorption near the edge.", "The shift exceeds the gap that it corrects, so the strength of the absorption near the edge is uncertain. Where that absorption is strong, the index is uncertain too, even at long wavelengths. In a magnet one shift for all transitions is crude, and those within an ion's own shell, which colour many such crystals, are missing. If p, d or f levels of Ir form a band edge, spin–orbit coupling mixes them, which can brighten a weak or forbidden transition, though not one that parity forbids.", "The remaining notes are on the crystal's structure and ground state.", "The crystal lies 68 meV per atom above another structure of this formula, a measured one (COD 2016268) in space group R-3 too but with its atoms arranged differently.", "The magnetic order is undecided, since the lowest states are too close to rank with confidence.", "The gap depends on the order: in r²SCAN and on the same k-points, another state, with opposed spins and no net moment, has a gap that is 0.12 eV wider.", "Without a U, the gap in r²SCAN of a compound with moments on an open d shell can be several times too narrow.", "Spin–orbit coupling takes the ground state's largest spin moment from 0.52 to 0.32 μB."]}, "run_times": {"this_property": ["HSE06 single point (8 atoms, 4×4×4 k-mesh, spin-polarised): 16 s on 16 vCPUs (AMD EPYC).", "r²SCAN single point with independent-particle optics (8 atoms, 400 k-points, 73 bands, k·p interpolation between the k-points, spin-polarised): 82 s on 4 vCPUs (AMD EPYC).", "r²SCAN single point with independent-particle optics (8 atoms, 400 k-points, 1 k-point for the optics, 22 empty bands, spin-polarised): 17 s on 16 vCPUs (AMD EPYC).", "Together these used 14 vCPU-minutes."]}}